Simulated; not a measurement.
{"formula": "Ca2Si", "space_group": "Pnma", "property": "point defect", "of": {"defect": "interstitial Li"}, "method": {"name": "HSE06 supercell at one k-point, with the atoms held where r²SCAN left them after a search in PBEsol, and corrected for its size", "program": "VASP 6.6.1, with our DFT code for the band gap and the permittivities, and pydefect 0.10.1 for the correction", "known_error": "This sort of defect wasn't checked systematically, but donors' levels deeper than 0.1 eV were 0.3 eV from measured ones on average, and anion vacancies' 0.5 eV."}, "notes": ["Charges from +1 to −1 were calculated, in a supercell of 48 atoms whose images lie 11.8 Å apart. There, at one mean-value k-point, away from Γ, VASP relaxed eight defect structures with PBEsol, and then, with r²SCAN, the best at each charge that the defect held. A relaxation stops, often at its first step in the second functional, once it is predicted to gain under 4 meV more in the first or 8 meV in the second, and that gain is counted. One that runs out of steps may have up to 50 meV left. The size correction (after Kumagai and Oba) uses a static permittivity of 23 to 27 by axis, from our DFT code's perturbation theory with r²SCAN. That functional gives this crystal a direct gap of only 0.54 eV, so the permittivity is a rough one, from a coarse k-mesh that avoids the points of high symmetry.", "Only its likeliest places were calculated, so a lower one may have been missed. Only the nearest neighbours are listed, so longer bonds may be left out.", "A shallow level's depth isn't the hybrid's own, since the model takes its mass and permittivity from the study in r²SCAN."], "caution": "Some of these results are doubtful; see the notes after them.", "values": {"host_band_gap_eV": 0.71, "stable_charges": [1, 0], "transition_levels": [{"charges": "+1/0", "above_valence_band_eV": 0.71, "below_conduction_band_eV": 0.0, "kind": "shallow donor"}]}, "structure": {"cell": {"a": 7.619, "b": 4.815, "c": 9.007}, "sites": [["Ca", "4c", 0.0194, 0.25, 0.1776], ["Ca", "4c", 0.1537, 0.25, 0.5751], ["Si", "4c", 0.2534, 0.25, 0.8958]], "relaxed_in": "r²SCAN", "starting_structure": "a calculated one from the Materials Project"}, "ground_state": {"method": "r²SCAN", "program": "our DFT code", "energy_above_hull_meV_per_atom": 0, "magnetic_order": "none"}, "notes_on_the_results": {"notes": ["VASP then ran HSE06 on two of the defect's structures and on the perfect cell, with the atoms held. Those are the states that were stable in r²SCAN or might become so, and the hybrid hasn't tested any other charge. The valence-band top is the perfect cell's highest level, moved by r²SCAN's step from its k-point to the true top, and the gap of 0.7 eV is HSE06's by our DFT code.", "As the Fermi level rises through the gap, the defect's charge goes from +1 to 0. (+1/0) is shallow: no deeper state of its electron was found, and a hydrogen-like model with a calculated band mass of 0.3 free-electron masses binds it by under 0.01 eV. No negative state was found to be stable in the gap.", "Counting from the valence-band top, the study from r²SCAN's energies, in the same gap, has (+1/0) shallow, under 0.01 eV from the conduction-band bottom by a hydrogen-like model.", "At a charge of +1, it has 2 Si at 2.45 to 2.75 Å and 4 Ca at 2.67 to 2.93 Å.", "In HSE06 some of the charge is in a band at a charge of 0, so that state is left out.", "These further numbers aren't settled. A state at a charge of 0 isn't counted, since some of the charge is in a band. If it is counted, then by HSE06's own states, at +1 and 0, (+1/0) lies 0.22 eV inside the conduction band. The energy of so spread an electron depends on the cell. At its one k-point, the perfect crystal's lowest empty level lies 0.47 eV above the conduction-band bottom, and the electron gains up to 0.10 eV by exchange with itself.", "The remaining notes are on the crystal's structure and ground state.", "At its size, the gap in r²SCAN is typically 20 to 40% too narrow, by our tests, and can be under half the real one."]}, "run_times": {"this_property": ["Our DFT code, r²SCAN single point (12 atoms, 45 k-points): 7 s on 4 vCPUs (AMD EPYC).", "Our DFT code, HSE06 single point with band energies (12 atoms, 54 k-points, bands at 2 k-points): 88 s on 16 vCPUs (AMD EPYC).", "Our DFT code, r²SCAN single point with band energies (12 atoms, 72 k-points, bands at 4 k-points): 14 s on 4 vCPUs (AMD EPYC).", "Our DFT code, r²SCAN DFPT permittivity and Born charges with their ground state (12 atoms, 45 k-points): 2.3 min on 16 vCPUs (AMD EPYC).", "Our DFT code, r²SCAN DFPT Γ-point phonons with their ground state (12 atoms, 45 k-points): 6.8 min on 16 vCPUs (AMD EPYC).", "pydefect, finite-size charge corrections, 9 runs: 2 to 3 s each on 4 vCPUs (AMD EPYC), summing to 19 s.", "Its runs, timed or not, include those on the perfect crystal, and the semilocal search for the defect's structures."]}}